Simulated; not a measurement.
{"formula": "SrRhSn3", "space_group": "I4mm", "property": "optical response and colour of a metal", "method": {"name": "r²SCAN", "program": "dft", "known_error": "In our tests on 21 metals, its reflectance near 633 nm missed the measured one by 4 percentage points in the median, but by 19 to 28 in copper, TiN and AuAl₂, and in an earlier test by 38 in VN."}, "notes": ["The spectrum is that of independent particles, without local fields or spin–orbit coupling. The free electrons' damping isn't calculated, but taken as 0.1 eV. The transitions between bands are smeared by 0.1 eV, and their lifetimes, which would smooth peaks and dips, are left out.", "A reflectance is a flat surface's at normal incidence, and the colour is that of its mirror reflection in daylight. They and ε are means over polarisations. The film is free-standing and has that mean ε, and the sunlight is AM1.5G. The sphere is far smaller than the wavelength, and a value for a range is a mean over photon energy. The dip is the lowest clear local minimum from 390 to 750 nm, and its place is only rough.", "The lowest plasmon is taken as the first energy at which ε₁ rises through zero with an ε₂ under 2, or under 5 if that zero is sharp. The strongest peak of energy loss can lie far higher. Over 8 eV ε₁ often grazes zero, so the plasmon can be many eV wide, and another zero could have counted. Its energy hasn't been tested against measurement."], "structure": {"cell": {"a": 4.812, "c": 11.085}, "sites": [["Sr", "2a", 0, 0, 0], ["Rh", "2a", 0, 0, 0.3459], ["Sn", "2a", 0, 0, 0.5756], ["Sn", "4b", 0, 0.5, 0.2501]], "relaxed_in": "r²SCAN", "starting_structure": "a calculated one from the Alexandria database"}, "values": {"unscreened_plasma_energy_of_free_electrons_eV": 3.9, "least_unscreened_plasma_energy_over_polarisations_eV": 3.61, "polarisation_of_plasmon_and_onset": "along c", "lowest_plasmon_eV": 13.18, "interband_onset_eV": null, "reflectance_percent": {"450 nm": 53, "550 nm": 50, "633 nm": 51, "650 nm": 52}, "permittivity_at_633_nm": {"ε1": -0.01, "ε2": 15}, "dip_in_reflectance": {"wavelength_nm": 570, "reflectance_percent": 49}, "interband_ε2": {"0.5 eV": 51, "0.75 eV": 43, "1 eV": 61, "1.25 eV": 36, "1.5 eV": 18, "2 eV": 15, "3 eV": 11, "5 eV": 7.7}, "plasmonic_quality_−ε1/ε2_at_633_nm": 0.0, "colour_CIELAB": {"L*": 76, "a*": 0, "b*": -2, "C*": 2}, "sunlight_absorbed_by_an_opaque_piece_percent": 39, "daylight_through_a_10_nm_film_percent": 27, "width_of_hyperbolic_range_eV": 0.0, "absorption_of_a_small_sphere_in_water_um2_per_um3": {"400 to 700 nm": 18, "700 to 1350 nm": 5.0}, "mean_interband_ε2_from_800_to_2500_nm": 41}, "ground_state": {"method": "r²SCAN", "program": "dft", "energy_above_hull_meV_per_atom": 8, "magnetic_order": "none"}, "notes_on_the_results": {"notes": ["The free electrons' plasma energy is 3.90 eV (3.6 across c and 4.4 along c). The plasmon is given for light polarised along c, where the crystal conducts best. That polarisation's ε₁ first rises through zero at 1.55 eV, but with an ε₂ of 18 that is too damped to count as a plasmon. The lowest zero that is sharp, or has little loss, is the plasmon at 13.18 eV.", "Up to 8 eV, the mean ε₂ of the transitions between bands has local peaks of 63 at 1.0 eV and 17 at 2.4 eV. For light polarised along c, the ε₂ of the transitions between bands is already over 1 at 0.3 eV, the lowest energy that is looked at, so no onset is given. A clear window, in which it stays under 1 just above the plasmon, is looked for only where the plasmon lies under 5 eV.", "At 633 nm, by axis, ε is −2.9 + 11i across c and 5.7 + 22i along c.", "The absorption of a small sphere of it in water has no strong, clear peak between 0.5 and 5 eV, but rises to 69 μm² per μm³ by 5 eV. The sphere's plasmon needs ε₁ near −3.5 and a small ε₂.", "From 1.55 eV to 2.14 eV, ε₁ is negative for one polarisation and positive for another, and that is the widest of several such stretches. But to count as hyperbolic it has to be larger in size than ε₂ in both, and no such range is 0.05 eV wide. Within that stretch it comes nearest at 1.84 eV, where ε is −5.9 + 11i across c and 6.2 + 18i along c."]}, "run_times": {"this_property": ["r²SCAN single point with independent-particle optics (5 atoms, 512 k-points, 46 empty bands, k·p interpolation between the k-points): 14 min on 4 vCPUs (AMD EPYC)."]}}